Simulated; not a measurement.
{"formula": "Y2Zn3Ga5", "space_group": "Ibam", "property": "relaxed structure and formation energy", "method": {"name": "r²SCAN", "program": "dft", "known_error": "On alloys and other crystals with few anions or none in our tests, it missed measured formation enthalpies by 0.05 eV per atom and volumes by 1.5% on average. Its competing phases and elements may have used any of our builds. Put on one zero, their energies agreed within 0.13 meV per atom in nine of ten, but about one magnetic run in fifty ended in another state."}, "notes": ["A learned potential took the relaxation's first steps, and DFT finished it. No distortion of lower symmetry was looked for, except any that an order of spins or orbitals brings, so the crystal may be unstable against one.", "The hull is built from a list of measured and predicted phases of these elements, in the same method. Most of those were relaxed by a learned potential and then loosely by DFT, which in a few left the potential's cell as it was.", "In our tests the cohesive energies of 22 transition metals missed by 0.4 eV per atom on average, and a compound carries its elements' errors in proportion.", "The states at the Fermi level are averaged over about 0.1 eV.", "A label such as Zn1 counts that element's sites, in the structure's order.", "The formation energy is relative to hcp Y (ferromagnetic in r²SCAN, unlike the real metal; the moments lower that metal by about 40 meV per Y atom), hcp Zn and α-Ga.", "Our list of phases has no other structure of this formula, so none was compared."], "structure": {"cell": {"a": 10.672, "b": 11.658, "c": 5.822}, "sites": [["Y", "8j", 0.2482, 0.3748, 0], ["Zn", "4a", 0, 0, 0.25], ["Zn", "8j", 0.1352, 0.6266, 0], ["Ga", "4b", 0.5, 0, 0.25], ["Ga", "8g", 0, 0.2467, 0.25], ["Ga", "8j", 0.1421, 0.1206, 0]], "relaxed_in": "r²SCAN", "before_relaxation": {"source": "a calculated one from the Alexandria database", "space_group": "Ibam", "cell": {"a": 10.77, "b": 11.788, "c": 5.87}, "sites": [["Y", "8j", 0.2479, 0.3746, 0], ["Zn", "4a", 0, 0, 0.25], ["Zn", "8j", 0.1351, 0.6269, 0], ["Ga", "4b", 0.5, 0, 0.25], ["Ga", "8g", 0, 0.2463, 0.25], ["Ga", "8j", 0.1426, 0.1201, 0]]}}, "values": {"formation_energy_eV_per_atom": -0.489, "energy_above_hull_meV_per_atom": 23, "cohesive_energy_eV_per_atom": 3.17, "band_gap_eV": 0.0, "states_at_fermi_level_per_eV_per_atom": 0.24, "unenhanced_sommerfeld_coefficient_mJ_per_K2_per_mol_of_atoms": 0.56, "density_g_per_cm3": 6.63, "volume_Å3_per_atom": 18.11, "magnetic_order": "none", "dimensions_of_bonding": 3, "is_polar": false, "nearest_neighbours_Å": {"Zn–Ga": 2.38, "Y–Ga": 3.09}, "neighbours": {"Y": "10 Ga at 3.09 to 3.37 Å and 6 Zn (3 at 3.15, 1 at 3.17 and 2 at 3.39 Å)", "Zn1": "6 Ga (4 at 2.53 and 2 at 2.88 Å), 2 Zn at 2.91 Å and 4 Y at 3.39 Å [distorted cuboctahedron]", "Zn2": "5 Ga (1 at 2.38 and 4 at 2.53 Å) and 4 Y (3 at 3.15 and 1 at 3.17 Å)", "Ga1": "4 Zn at 2.53 Å, 4 Ga (2 at 2.91 and 2 at 2.95 Å) and 4 Y at 3.36 Å [distorted cuboctahedron]", "Ga2": "3 Zn (2 at 2.53 and 1 at 2.88 Å), 5 Ga (2 at 2.57, 2 at 2.91 and 1 at 2.95 Å) and 4 Y at 3.37 Å [distorted cuboctahedron]", "Ga3": "3 Zn (1 at 2.38 and 2 at 2.53 Å), 2 Ga at 2.57 Å and 4 Y (1 at 3.09, 2 at 3.14 and 1 at 3.17 Å)"}, "lowest_mixture_of_other_formulas": [{"formula": "YZn2Ga2", "space_group": "I4/mmm", "share_of_atoms": 0.75, "formation_energy_eV_per_atom": -0.524, "structure_is_by_analogy": true}, {"formula": "YGa6", "space_group": "P4/nbm", "share_of_atoms": 0.14, "formation_energy_eV_per_atom": -0.345, "structure_is_from": "the Materials Project"}, {"formula": "Y3Ga8", "space_group": "C2/m", "share_of_atoms": 0.11, "formation_energy_eV_per_atom": -0.64, "structure_is_by_analogy": true}], "energy_above_that_mixture_meV_per_atom": 23}, "notes_on_the_results": {"notes": ["No lower state came from starting with parallel spins.", "Its electrons could fill whole bands, but these overlap the next by at least 0.96 eV."]}, "run_times": {"relaxation_and_ground_state": ["The learned potential PET-MAD, first guess at the structure, which DFT may not use (20 atoms): 13 s on 4 vCPUs (Intel Xeon).", "r²SCAN single point, 2 runs (20 atoms): 25 s (96 k-points, light settings) and 43 s (32 k-points, spin-polarised) on 4 vCPUs (Intel Xeon).", "r²SCAN single point, 3 runs (20 atoms): from 19 s (96 k-points, spin-polarised, light settings) to 23 s (288 k-points) on 16 vCPUs (Intel Xeon), summing to 62 s.", "r²SCAN relaxation (20 atoms, 144 k-points, 6 steps): 27 s on 16 vCPUs (Intel Xeon).", "r²SCAN single point with band energies (20 atoms, 144 k-points, bands at 122 k-points): 48 s on 16 vCPUs (Intel Xeon).", "Together these used 42 vCPU-minutes."]}}